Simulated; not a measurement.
{"formula": "LiSb3O4Br2", "space_group": "Amm2", "property": "elastic stiffness", "method": {"name": "r²SCAN, from the stresses under strains of about 1% with the atoms relaxed, at 0 K", "program": "dft", "known_error": "In our tests of r²SCAN on semiconductors and insulators without moments, the bulk modulus was typically 6% from the measured one (167 crystals), and the shear modulus 4%, mostly too high (57)."}, "notes": ["The constants are the independent ones, in Voigt's notation, with x along a and y in the plane of a and b.", "The first three moduli are a polycrystal's, as Hill's means of Reuss's and Voigt's bounds, and they give the sound speeds and the Debye temperature. The hydrostatic bulk modulus is a single crystal's, in the limit of zero pressure. The minimum conductivity is Cahill's estimate of what vibrations alone would carry in the same solid fully disordered, at high temperature, and isn't the crystal's.", "An elastically stable crystal can still have unstable vibrations.", "The values leave out spin–orbit coupling.", "The remaining notes are on the crystal's structure and ground state.", "The gap in r²SCAN is typically 20 to 30% too narrow, by our tests."], "caution": "Some of these results are doubtful; see the notes after them.", "structure": {"cell": {"a": 5.343, "b": 5.354, "c": 12.328}, "sites": [["Li", "2a", 0, 0, 0], ["Sb", "2a", 0, 0, 0.3489], ["Sb", "2b", 0.5, 0, 0.5257], ["Sb", "2b", 0.5, 0, 0.8504], ["O", "8f", 0.2562, 0.243, 0.4358], ["Br", "2a", 0, 0, 0.6922], ["Br", "2b", 0.5, 0, 0.1808]], "relaxed_in": "r²SCAN", "starting_structure": "a calculated one, made by putting other elements into a structure from the Materials Project or the Crystallography Open Database and relaxing it with the learned potential PET-OMat"}, "values": {"bulk_modulus_GPa": 53.1, "shear_modulus_GPa": 28.4, "young_modulus_GPa": 72.2, "poisson_ratio": 0.27, "elastically_stable": true, "elastic_constants_GPa": {"C11": 171, "C12": 19.4, "C13": 24.1, "C22": 168, "C23": 22.8, "C33": 59.1, "C44": 19.1, "C55": 15.0, "C66": 21.8}, "density_g_per_cm3": 5.61, "hydrostatic_bulk_modulus_GPa": 47.1, "bulk_modulus_bounds_GPa": [47.1, 59.0], "shear_modulus_bounds_GPa": [23.4, 33.3], "universal_anisotropy_index": 2.4, "bulk_over_shear_modulus": 1.87, "young_moduli_along_x_y_z_GPa": [160, 159, 53.3], "linear_compressibilities_along_x_y_z_per_TPa": [3.45, 3.63, 14.1], "longitudinal_sound_speed_km_per_s": 4.02, "transverse_sound_speed_km_per_s": 2.25, "mean_sound_speed_km_per_s": 2.5, "debye_temperature_K": 286, "minimum_lattice_thermal_conductivity_W_per_m_K": 0.7}, "ground_state": {"method": "r²SCAN", "program": "dft", "energy_above_hull_meV_per_atom": 20, "magnetic_order": "none"}, "notes_on_the_results": {"notes": ["The crystal is so anisotropic that its polycrystal's shear modulus, and what follows from that, is only a rough guide."]}, "run_times": {"this_property": ["r²SCAN relaxation in a fixed cell for the elastic constants, 6 runs (10 atoms, 120 k-points): from 14 s (5 steps) to 57 s (7 steps) on 16 vCPUs (Intel Xeon), summing to 2.5 min.", "r²SCAN relaxation in a fixed cell for the elastic constants (10 atoms, 120 k-points, 1 step): 13 s on 4 vCPUs (Intel Xeon).", "Together these used 41 vCPU-minutes."]}}